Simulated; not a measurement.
{"formula": "Sr2Pd3O8", "space_group": "C2/m", "property": "large polarons", "method": {"name": "r²SCAN, by Fröhlich's model and Feynman's solution of it, from the band masses, the Born charges and the vibrations at Γ", "program": "dft", "known_error": "In our tests on six simple semiconductors and halides, the electrons' coupling lay within 20% of the value that follows from measurements in five (listed by Devreese, arXiv:cond-mat/0004497) and was half of it in CuCl (whose measured phonon we took from memory), and holes, edges of d or f bands and compounds of Pb, Bi or Po weren't tested."}, "notes": ["Masses are in electron masses, at the polar phonons' energy from each band edge, and α is the Fröhlich coupling. The model leaves out short-range forces, which can trap a carrier whatever its α.", "Here k is in the reciprocal vectors of the cell that is given.", "The remaining notes are on the crystal's structure and ground state.", "In our tests on compounds of Rh, Ir, Pd, Pt or Au with oxygen or a halogen, the gap in r²SCAN was typically 30 to 50% narrower than HSE06's, which may itself be too wide."], "caution": "Some of these results are doubtful; see the notes after them.", "values": {"electron_frohlich_coupling": 1.91, "electron_polaron_binding_meV": 99, "electron_polaron_mass_m_e": 3.2, "hole_frohlich_coupling": 2.58, "hole_polaron_binding_meV": 137, "hole_polaron_mass_m_e": 7.9, "mean_longitudinal_polar_phonon_meV": 51}, "structure": {"cell": {"a": 11.636, "b": 6.207, "c": 5.277, "beta": 109.78}, "sites": [["Sr", "4i", 0.2788, 0, 0.8339], ["Pd", "2a", 0, 0, 0], ["Pd", "4h", 0, 0.2527, 0.5], ["O", "4i", 0.0931, 0, 0.4021], ["O", "4i", 0.4009, 0, 0.5453], ["O", "8j", 0.1002, 0.2219, 0.8909]], "relaxed_in": "r²SCAN", "starting_structure": "a calculated one from the Alexandria database"}, "ground_state": {"method": "r²SCAN", "program": "dft", "energy_above_hull_meV_per_atom": 0, "magnetic_order": "none"}, "notes_on_the_results": {"notes": ["ε∞ is 6.11 and ε₀ is 10.6, and 1/ε∞ − 1/ε₀, as a mean over directions, is 0.0719. The longitudinal polar modes that screen most lie between 20 and 80 meV. One mean stands for them only roughly.", "Electrons, at a point near k = (0, 0.38, 0.5): the conductivity mass is 2.1, and α uses ⟨√m⟩² = 2.4. Summed over the polar modes, α is 1.91, and with a mean phonon of 51 meV the length √(ħ/2mω) is 5.6 Å. The polaron is bound by 99.4 meV, and its mass is 3.2. With the band's anisotropy, the coupling is taken to add to the polaron's mass as α = 2.17 would in a round band. By direction and band, the masses run from about 1.1 to 6.8 or more, so one mass stands for them only roughly. So heavy a carrier, with so short a length, may really be a small polaron, which this model doesn't describe.", "Holes, at the zone-boundary point k = (0, 0, 0.5): the conductivity mass is 4.2, and α uses ⟨√m⟩² = 4.7. Summed over the polar modes, α is 2.58, and with a mean phonon of 51 meV the length √(ħ/2mω) is 4.0 Å. The polaron is bound by 137 meV, and its mass is 7.9. With the band's anisotropy, the coupling is taken to add to the polaron's mass as α = 3.01 would in a round band. By direction and band, the masses run from about 2.3 to 8.6 or more, so one mass stands for them only roughly. So heavy a carrier, with so short a length, may really be a small polaron, which this model doesn't describe. Another valley at a point near k = (0.03, 0.64, −0.01), 0.15 eV further from the gap, is left out.", "With so narrow a calculated gap, ε∞ and a light band's mass can be far off, and the polarons' values with them."]}, "run_times": {"this_property": ["r²SCAN DFPT Γ-point phonons, permittivity and Born charges with their ground state (13 atoms, 135 k-points, further k-points of its own for the field's response): 91 s on 16 vCPUs (Intel Xeon).", "r²SCAN single point with band energies, 2 runs (13 atoms, 60 k-points): 9 s (bands at 105 k-points) and 14 s (bands at 196 k-points) on 16 vCPUs (Intel Xeon).", "r²SCAN single point with band energies, 3 runs (13 atoms, 60 k-points): from 12 s (bands at 15 k-points) to 20 s (bands at 9 k-points) on 4 vCPUs (Intel Xeon), summing to 47 s.", "Together these used 34 vCPU-minutes."]}}